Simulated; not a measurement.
{"formula": "RbC2N7O6", "space_group": "P-1", "property": "electronic permittivity and Born charges", "method": {"name": "HSE06 perturbation theory, with the ions held, on the structure from r²SCAN", "program": "dft", "known_error": "In our tests of HSE06 on 19 crystals without moments, the electronic permittivity was typically 2% from the measured one, and at worst 35% too low."}, "notes": ["The indices and the reflectance, at normal incidence, hold well below the gap and above the vibrations, and the polarisability is by Clausius and Mossotti's relation. A single permittivity is a mean over directions, and the single index and the reflectance follow from the mean electronic permittivity. The principal indices are listed lowest first, and the birefringence is their spread.", "Tensors have x along a and y in the plane of a and b, and a Born tensor is that of the atom at its site's listed position, with a row for each direction of the field. An element's sites are numbered in the structure's order.", "The structure's stability wasn't tested in HSE06.", "The remaining notes are on the crystal's structure and ground state.", "The gap in r²SCAN is typically 20 to 30% too narrow, by our tests."], "values": {"electronic_permittivity": 2.37, "refractive_index": 1.54, "principal_refractive_indices": [1.499, 1.526, 1.592], "birefringence": 0.093, "reflectance_below_the_gap": 0.045, "electronic_polarisability_Å3_per_formula_unit": 16.3, "electronic_permittivity_tensor": [[2.36, 0.01, -0.14], [0.01, 2.33, 0], [-0.14, 0, 2.42]], "born_charges_e": [{"site": "Rb", "mean": 1.33, "tensor": [[1.32, -0.02, 0.02], [0.05, 1.44, 0.06], [-0.03, 0.09, 1.23]]}, {"site": "C1", "mean": 0.71, "tensor": [[0.55, 0.01, -0.44], [-0.03, 0.34, -0.06], [-0.34, -0.07, 1.24]]}, {"site": "C2", "mean": -0.03, "tensor": [[-0.04, 0.14, 0.04], [0.05, 0.1, -0.03], [0.14, -0.1, -0.16]]}, {"site": "N1", "mean": 1.32, "tensor": [[1.22, 0.44, 0.62], [0.37, 1.29, -0.73], [0.69, -0.65, 1.47]]}, {"site": "N2", "mean": 1.3, "tensor": [[2.12, 0.19, -0.18], [0.06, 1.63, 0.25], [-0.36, 0.2, 0.14]]}, {"site": "N3", "mean": -0.31, "tensor": [[-0.4, 0.04, 0.16], [-0.04, -0.13, 0.25], [0.13, 0, -0.41]]}, {"site": "N4", "mean": -0.27, "tensor": [[-0.28, 0.08, 0.03], [0.18, -0.14, -0.24], [0.14, 0.01, -0.41]]}, {"site": "N5", "mean": -0.31, "tensor": [[-0.19, 0.03, -0.1], [0, -0.58, -0.22], [-0.15, -0.23, -0.16]]}, {"site": "N6", "mean": 1.31, "tensor": [[1.47, -1.0, -0.03], [-0.87, 0.73, 0.28], [-0.07, 0.45, 1.74]]}, {"site": "N7", "mean": -0.34, "tensor": [[-0.38, -0.18, 0], [-0.16, -0.54, 0.24], [0.01, 0.22, -0.1]]}, {"site": "O1", "mean": -0.74, "tensor": [[-1.42, 0.23, 0.23], [-0.04, -0.59, -0.06], [0.21, -0.11, -0.22]]}, {"site": "O2", "mean": -0.8, "tensor": [[-0.89, -0.28, -0.44], [0.04, -0.5, 0.34], [-0.63, 0.08, -1.0]]}, {"site": "O3", "mean": -0.75, "tensor": [[-0.52, -0.08, -0.24], [-0.24, -0.91, 0.42], [-0.05, 0.62, -0.82]]}, {"site": "O4", "mean": -0.86, "tensor": [[-0.55, 0.36, 0.42], [0.26, -0.45, -0.35], [0.04, -0.23, -1.56]]}, {"site": "O5", "mean": -0.78, "tensor": [[-0.95, -0.55, -0.04], [-0.21, -1.09, -0.16], [0.1, -0.08, -0.29]]}, {"site": "O6", "mean": -0.79, "tensor": [[-1.04, 0.6, -0.04], [0.58, -0.61, 0.02], [0.16, -0.2, -0.71]]}]}, "structure": {"cell": {"a": 5.901, "b": 7.608, "c": 9.955, "alpha": 84.98, "beta": 78.24, "gamma": 88.39}, "sites": [["Rb", "2i", 0.2426, 0.2029, 0.3354], ["C", "2i", 0.3396, 0.2809, 0.777], ["C", "2i", 0.4822, 0.7035, 0.3492], ["N", "2i", 0.1633, 0.1384, 0.7654], ["N", "2i", 0.2077, 0.4527, 0.8146], ["N", "2i", 0.2155, 0.6206, 0.5138], ["N", "2i", 0.2684, 0.7845, 0.5288], ["N", "2i", 0.3468, 0.5657, 0.4001], ["N", "2i", 0.4369, 0.2158, 0.9087], ["N", "2i", 0.437, 0.8411, 0.4254], ["O", "2i", 0.0009, 0.5471, 0.1684], ["O", "2i", 0.0633, 0.1671, 0.671], ["O", "2i", 0.1421, 0.0122, 0.8497], ["O", "2i", 0.3265, 0.2592, 0.0173], ["O", "2i", 0.3307, 0.5728, 0.8265], ["O", "2i", 0.3898, 0.8742, 0.1108]], "relaxed_in": "r²SCAN", "starting_structure": "a measured one from the Crystallography Open Database"}, "ground_state": {"method": "r²SCAN", "program": "dft", "energy_above_hull_meV_per_atom": 732, "magnetic_order": "none"}, "run_times": {"this_property": ["HSE06 single point (32 atoms, 12 k-points): 19 s on 16 vCPUs (AMD EPYC).", "HSE06 DFPT permittivity and Born charges with their ground state (32 atoms, 12 k-points, further k-points of its own for the field's response): 2.3 min on 32 vCPUs (Intel Xeon).", "Together these used 79 vCPU-minutes."]}}